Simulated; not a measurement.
{"formula": "Cs2S2O8", "space_group": "P2_1/c", "property": "infrared spectrum", "method": {"name": "r²SCAN, from the harmonic vibrations at Γ and the Born charges", "program": "dft", "known_error": "In our tests of r²SCAN on 200 measured infrared and Raman lines of 41 crystals, half of the frequencies were within 1.6% and nine in ten within 7%, soft ones worst, but no intensity was compared with a measurement."}, "notes": ["By symmetry, the optical modes are 18Ag + 18Bg, seen in Raman spectra alone; and 17Au + 16Bu, seen in infrared spectra alone.", "Only a few kinds of bond are examined in naming a mode's motion, so it may also stretch others.", "The lines are at their harmonic, transverse frequencies. Stability away from Γ wasn't calculated. Intensities are areas, averaged over directions and for a mole of the formula as it's written. A relative one has the largest as 100, and is null where symmetry forbids the line. Brackets give the direction of the field that is absorbed. Only the main shares of the kinetic energy are given.", "The remaining notes are on the crystal's structure and ground state.", "The gap in r²SCAN is typically 20 to 30% too narrow, by our tests."], "caution": "The crystal's structure or ground state is in some doubt; see the notes after the results.", "structure": {"cell": {"a": 6.466, "b": 8.428, "c": 9.923, "beta": 125.42}, "sites": [["Cs", "4e", 0.0871, 0.1232, 0.354], ["S", "4e", 0.4256, 0.6353, 0.6343], ["O", "4e", 0.2536, 0.5766, 0.6707], ["O", "4e", 0.3097, 0.1448, 0.7264], ["O", "4e", 0.3374, 0.7286, 0.025], ["O", "4e", 0.4117, 0.0184, 0.0231]], "relaxed_in": "r²SCAN", "starting_structure": "a calculated one from the Materials Project"}, "values": {"infrared_active_lines": 33, "strongest_line_cm-1": 1253, "its_intensity_km_per_mol": 1102, "total_intensity_km_per_mol": 4332, "highest_polar_longitudinal_frequency_cm-1": 1324, "lines": [{"frequency_cm-1": 35, "symmetry": "Au (∥ b)", "relative_intensity": 0, "raman_active": false, "kinetic_energy": "O 49%, Cs 39%"}, {"frequency_cm-1": 35, "symmetry": "Ag", "relative_intensity": null, "raman_active": true, "kinetic_energy": "Cs 80%"}, {"frequency_cm-1": 45, "symmetry": "Bu (⊥ b)", "relative_intensity": 0, "raman_active": false, "kinetic_energy": "O 79%"}, {"frequency_cm-1": 45, "symmetry": "Au (∥ b)", "relative_intensity": 0, "raman_active": false, "kinetic_energy": "Cs 90%"}, {"frequency_cm-1": 46, "symmetry": "Bg", "relative_intensity": null, "raman_active": true, "kinetic_energy": "Cs 81%"}, {"frequency_cm-1": 48, "symmetry": "Ag", "relative_intensity": null, "raman_active": true, "kinetic_energy": "Cs 89%"}, {"frequency_cm-1": 57, "symmetry": "Au (∥ b)", "relative_intensity": 2, "raman_active": false, "kinetic_energy": "O 64%, Cs 20%, S 16%"}, {"frequency_cm-1": 57, "symmetry": "Bu (⊥ b)", "relative_intensity": 2, "raman_active": false, "kinetic_energy": "Cs 55%, O 38%"}, {"frequency_cm-1": 57, "symmetry": "Ag", "relative_intensity": null, "raman_active": true, "kinetic_energy": "Cs 83%"}, {"frequency_cm-1": 60, "symmetry": "Bg", "relative_intensity": null, "raman_active": true, "kinetic_energy": "Cs 81%"}, {"frequency_cm-1": 62, "symmetry": "Bg", "relative_intensity": null, "raman_active": true, "kinetic_energy": "Cs 97%"}, {"frequency_cm-1": 69, "symmetry": "Bu (⊥ b)", "relative_intensity": 2, "raman_active": false, "kinetic_energy": "Cs 60%, O 32%"}, {"frequency_cm-1": 75, "symmetry": "Au (∥ b)", "relative_intensity": 0, "raman_active": false, "kinetic_energy": "Cs 56%, O 35%"}, {"frequency_cm-1": 77, "symmetry": "Ag", "relative_intensity": null, "raman_active": true, "kinetic_energy": "O 63%, Cs 19%, S 18%", "motion": "turns S₂O₈ groups"}, {"frequency_cm-1": 82, "symmetry": "Bg", "relative_intensity": null, "raman_active": true, "kinetic_energy": "O 78%, S 21%", "motion": "turns S₂O₈ groups"}, {"frequency_cm-1": 84, "symmetry": "Ag", "relative_intensity": null, "raman_active": true, "kinetic_energy": "O 67%, S 25%", "motion": "turns S₂O₈ groups"}, {"frequency_cm-1": 85, "symmetry": "Au (∥ b)", "relative_intensity": 1, "raman_active": false, "kinetic_energy": "O 63%, S 25%", "motion": "shifts S₂O₈ groups"}, {"frequency_cm-1": 88, "symmetry": "Bu (⊥ b)", "relative_intensity": 2, "raman_active": false, "kinetic_energy": "O 69%, S 21%", "motion": "shifts S₂O₈ groups"}, {"frequency_cm-1": 93, "symmetry": "Au (∥ b)", "relative_intensity": 2, "raman_active": false, "kinetic_energy": "O 73%"}, {"frequency_cm-1": 94, "symmetry": "Bu (⊥ b)", "relative_intensity": 5, "raman_active": false, "kinetic_energy": "O 48%, Cs 37%"}, {"frequency_cm-1": 99, "symmetry": "Bg", "relative_intensity": null, "raman_active": true, "kinetic_energy": "O 59%, Cs 25%, S 15%", "motion": "turns S₂O₈ groups"}, {"frequency_cm-1": 107, "symmetry": "Bg", "relative_intensity": null, "raman_active": true, "kinetic_energy": "O 78%", "motion": "turns S₂O₈ groups"}, {"frequency_cm-1": 112, "symmetry": "Ag", "relative_intensity": null, "raman_active": true, "kinetic_energy": "O 73%, Cs 20%", "motion": "turns S₂O₈ groups"}, {"frequency_cm-1": 115, "symmetry": "Au (∥ b)", "relative_intensity": 0, "raman_active": false, "kinetic_energy": "O 82%", "motion": "bends S₂O₈ groups"}, {"frequency_cm-1": 119, "symmetry": "Bu (⊥ b)", "relative_intensity": 2, "raman_active": false, "kinetic_energy": "O 85%", "motion": "bends S₂O₈ groups"}, {"frequency_cm-1": 137, "symmetry": "Au (∥ b)", "relative_intensity": 0, "raman_active": false, "kinetic_energy": "O 99%", "motion": "bends S₂O₈ groups"}, {"frequency_cm-1": 139, "symmetry": "Bu (⊥ b)", "relative_intensity": 2, "raman_active": false, "kinetic_energy": "O 94%", "motion": "bends S₂O₈ groups"}, {"frequency_cm-1": 173, "symmetry": "Ag", "relative_intensity": null, "raman_active": true, "kinetic_energy": "O 93%", "motion": "bends S₂O₈ groups"}, {"frequency_cm-1": 175, "symmetry": "Bg", "relative_intensity": null, "raman_active": true, "kinetic_energy": "O 91%", "motion": "bends S₂O₈ groups"}, {"frequency_cm-1": 206, "symmetry": "Bg", "relative_intensity": null, "raman_active": true, "kinetic_energy": "O 74%, S 25%", "motion": "bends S₂O₈ groups"}, {"frequency_cm-1": 206, "symmetry": "Ag", "relative_intensity": null, "raman_active": true, "kinetic_energy": "O 75%, S 25%", "motion": "bends S₂O₈ groups"}, {"frequency_cm-1": 306, "symmetry": "Bg", "relative_intensity": null, "raman_active": true, "kinetic_energy": "O 90%", "motion": "bends S₂O₈ groups"}, {"frequency_cm-1": 309, "symmetry": "Ag", "relative_intensity": null, "raman_active": true, "kinetic_energy": "O 91%", "motion": "bends S₂O₈ groups"}, {"frequency_cm-1": 384, "symmetry": "Bu (⊥ b)", "relative_intensity": 0, "raman_active": false, "kinetic_energy": "O 99%", "motion": "bends S₂O₈ groups"}, {"frequency_cm-1": 384, "symmetry": "Au (∥ b)", "relative_intensity": 0, "raman_active": false, "kinetic_energy": "O 99%", "motion": "bends S₂O₈ groups"}, {"frequency_cm-1": 414, "symmetry": "Ag", "relative_intensity": null, "raman_active": true, "kinetic_energy": "O 100%", "motion": "bends S₂O₈ groups"}, {"frequency_cm-1": 414, "symmetry": "Bg", "relative_intensity": null, "raman_active": true, "kinetic_energy": "O 99%", "motion": "bends S₂O₈ groups"}, {"frequency_cm-1": 427, "symmetry": "Bu (⊥ b)", "relative_intensity": 1, "raman_active": false, "kinetic_energy": "O 99%", "motion": "bends S₂O₈ groups"}, {"frequency_cm-1": 427, "symmetry": "Au (∥ b)", "relative_intensity": 0, "raman_active": false, "kinetic_energy": "O 99%", "motion": "bends S₂O₈ groups"}, {"frequency_cm-1": 541, "symmetry": "Ag", "relative_intensity": null, "raman_active": true, "kinetic_energy": "O 84%, S 16%", "motion": "bends S₂O₈ groups"}, {"frequency_cm-1": 545, "symmetry": "Bu (⊥ b)", "relative_intensity": 8, "raman_active": false, "kinetic_energy": "O 84%, S 16%", "motion": "bends S₂O₈ groups"}, {"frequency_cm-1": 545, "symmetry": "Au (∥ b)", "relative_intensity": 7, "raman_active": false, "kinetic_energy": "O 85%", "motion": "bends S₂O₈ groups"}, {"frequency_cm-1": 547, "symmetry": "Bg", "relative_intensity": null, "raman_active": true, "kinetic_energy": "O 85%, S 15%", "motion": "bends S₂O₈ groups"}, {"frequency_cm-1": 552, "symmetry": "Au (∥ b)", "relative_intensity": 3, "raman_active": false, "kinetic_energy": "O 80%, S 20%", "motion": "bends S₂O₈ groups"}, {"frequency_cm-1": 554, "symmetry": "Ag", "relative_intensity": null, "raman_active": true, "kinetic_energy": "O 78%, S 22%", "motion": "bends S₂O₈ groups"}, {"frequency_cm-1": 555, "symmetry": "Bu (⊥ b)", "relative_intensity": 5, "raman_active": false, "kinetic_energy": "O 82%, S 18%", "motion": "bends S₂O₈ groups"}, {"frequency_cm-1": 559, "symmetry": "Bg", "relative_intensity": null, "raman_active": true, "kinetic_energy": "O 80%, S 20%", "motion": "bends S₂O₈ groups"}, {"frequency_cm-1": 576, "symmetry": "Au (∥ b)", "relative_intensity": 2, "raman_active": false, "kinetic_energy": "O 78%, S 22%", "motion": "bends S₂O₈ groups"}, {"frequency_cm-1": 578, "symmetry": "Bu (⊥ b)", "relative_intensity": 6, "raman_active": false, "kinetic_energy": "O 78%, S 22%", "motion": "bends S₂O₈ groups"}, {"frequency_cm-1": 621, "symmetry": "Ag", "relative_intensity": null, "raman_active": true, "kinetic_energy": "O 55%, S 45%", "motion": "bends S₂O₈ groups"}, {"frequency_cm-1": 629, "symmetry": "Bg", "relative_intensity": null, "raman_active": true, "kinetic_energy": "O 58%, S 42%", "motion": "bends S₂O₈ groups"}, {"frequency_cm-1": 654, "symmetry": "Au (∥ b)", "relative_intensity": 41, "raman_active": false, "kinetic_energy": "O 54%, S 46%", "motion": "stretches S–O"}, {"frequency_cm-1": 661, "symmetry": "Bu (⊥ b)", "relative_intensity": 46, "raman_active": false, "kinetic_energy": "O 53%, S 47%", "motion": "stretches S–O"}, {"frequency_cm-1": 741, "symmetry": "Ag", "relative_intensity": null, "raman_active": true, "kinetic_energy": "O 90%", "motion": "stretches S–O"}, {"frequency_cm-1": 743, "symmetry": "Bg", "relative_intensity": null, "raman_active": true, "kinetic_energy": "O 89%", "motion": "stretches S–O"}, {"frequency_cm-1": 833, "symmetry": "Ag", "relative_intensity": null, "raman_active": true, "kinetic_energy": "O 93%", "motion": "stretches O–O"}, {"frequency_cm-1": 835, "symmetry": "Bg", "relative_intensity": null, "raman_active": true, "kinetic_energy": "O 93%", "motion": "stretches O–O"}, {"frequency_cm-1": 1048, "symmetry": "Au (∥ b)", "relative_intensity": 15, "raman_active": false, "kinetic_energy": "O 93%", "motion": "stretches S–O symmetrically"}, {"frequency_cm-1": 1049, "symmetry": "Bu (⊥ b)", "relative_intensity": 17, "raman_active": false, "kinetic_energy": "O 93%", "motion": "stretches S–O symmetrically"}, {"frequency_cm-1": 1071, "symmetry": "Ag", "relative_intensity": null, "raman_active": true, "kinetic_energy": "O 89%", "motion": "stretches S–O symmetrically"}, {"frequency_cm-1": 1073, "symmetry": "Bg", "relative_intensity": null, "raman_active": true, "kinetic_energy": "O 89%", "motion": "stretches S–O symmetrically"}, {"frequency_cm-1": 1246, "symmetry": "Ag", "relative_intensity": null, "raman_active": true, "kinetic_energy": "O 55%, S 45%", "motion": "stretches S–O antisymmetrically"}, {"frequency_cm-1": 1253, "symmetry": "Bu (⊥ b)", "relative_intensity": 100, "raman_active": false, "kinetic_energy": "O 55%, S 45%", "motion": "stretches S–O antisymmetrically"}, {"frequency_cm-1": 1258, "symmetry": "Au (∥ b)", "relative_intensity": 11, "raman_active": false, "kinetic_energy": "O 55%, S 45%", "motion": "stretches S–O antisymmetrically"}, {"frequency_cm-1": 1271, "symmetry": "Bg", "relative_intensity": null, "raman_active": true, "kinetic_energy": "O 55%, S 45%", "motion": "stretches S–O antisymmetrically"}, {"frequency_cm-1": 1286, "symmetry": "Au (∥ b)", "relative_intensity": 37, "raman_active": false, "kinetic_energy": "O 55%, S 45%", "motion": "stretches S–O antisymmetrically"}, {"frequency_cm-1": 1290, "symmetry": "Bu (⊥ b)", "relative_intensity": 72, "raman_active": false, "kinetic_energy": "O 55%, S 45%", "motion": "stretches S–O antisymmetrically"}, {"frequency_cm-1": 1293, "symmetry": "Ag", "relative_intensity": null, "raman_active": true, "kinetic_energy": "O 54%, S 46%", "motion": "stretches S–O antisymmetrically"}, {"frequency_cm-1": 1311, "symmetry": "Bg", "relative_intensity": null, "raman_active": true, "kinetic_energy": "O 54%, S 46%", "motion": "stretches S–O antisymmetrically"}]}, "ground_state": {"method": "r²SCAN", "program": "dft", "energy_above_hull_meV_per_atom": 66, "magnetic_order": "none"}, "notes_on_the_results": {"notes": ["The Born charges, as means over directions and each element's atoms, are 1.37 for Cs, 3.21 for S and −1.14 for O. A line's dipole needn't follow from the mean Born charges, since their principal values run from −2.03 to −0.35 for O.", "The remaining notes are on the crystal's structure and ground state.", "Learned potentials relaxed some other structures of this formula and put them higher, and DFT didn't calculate them, so one may still be lower."]}, "run_times": {"this_property": ["r²SCAN DFPT Γ-point phonons, permittivity and Born charges with their ground state (24 atoms, 24 k-points, further k-points of its own for the field's response): 62 s on 16 vCPUs (Intel Xeon)."]}}